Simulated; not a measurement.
{"formula": "KLi6WO6", "space_group": "R-3m", "property": "magnetocrystalline anisotropy and orbital moments", "method": {"name": "r²SCAN with spin–orbit coupling", "program": "dft", "known_error": "Our tests hardly cover such a crystal, and so don't give its error."}, "notes": ["These values belong to the calculated collinear order, which may well not be the real one, and another order would have others.", "With 4d and 5d ions we have set three insulators against measurements, whose sizes are uncertain by a factor of two or three. For SrRu₂O₆ and NaOsO₃ r²SCAN gave the measured easy axis, but a smaller size, by up to about five times, or fifteen with canting left out. For (NH₄)₂ReF₆, with rubidium standing in for its ammonium, it gave about twice the size that a powder's susceptibility suggests, and the other sign.", "The finest k-mesh has 350 points, with a smearing of 0.05 eV.", "The anisotropy is for 0 K, and includes the dipolar energy.", "The remaining notes are on the crystal's structure and ground state.", "The gap in r²SCAN+U may be too narrow, but a U on Mo or W can also open a gap in a crystal that is really a metal.", "The magnetic orders were compared without spin–orbit coupling, which is strong on W, and can change which is lowest.", "r²SCAN+U can choose the wrong magnetic order, or give one to a crystal that really has none.", "A U can give moments to a compound with one d electron that really has none, as it does the metal SrVO₃, and VO₂, whose ions really pair."], "caution": "Some of these results are doubtful; see the notes after them.", "structure": {"cell": {"a": 8.203, "c": 7.111}, "sites": [["K", "3a", 0, 0, 0], ["Li", "18g", 0.3448, 0, 0.5], ["W", "3b", 0, 0, 0.5], ["O", "18h", 0.1196, 0.8804, 0.6503]], "relaxed_in": "r²SCAN+U (U = 3 eV on W)", "starting_structure": "a calculated one, made by putting other elements into a structure from the Materials Project or the Crystallography Open Database and relaxing it with the learned potential PET-OMat"}, "values": {"anisotropy_constant_MJ_per_m3": -6.9, "anisotropy_energy_meV_per_magnetic_atom": -6.0, "easy_plane_at_right_angles_to": "c", "direction_is_clear_of_the_known_error": null, "spin_magnetisation_T": 0.08}, "ground_state": {"method": "r²SCAN+U", "program": "dft", "energy_above_hull_meV_per_atom": 15, "magnetic_order": "ferromagnetic", "kind_of_order_is_decided_in_this_method": false}, "notes_on_the_results": {"notes": ["These values may be far off, even in sign, since it is an insulator whose W has 1 of one spin's d orbitals, and none of the other's, over 80% full.", "The anisotropy is from self-consistent runs with spin–orbit coupling, since second variation fails for it. In r²SCAN, without the coupling, the spin moments within atomic spheres are W 0.45 μB. This calculation leaves out the U, so its moments and gap differ from the ground state's. Without spin–orbit coupling, and on a rough k-mesh, the gap is about 0.6 eV. With the coupling, the narrowest in the self-consistent runs is 0.47 eV.", "The spins come out lying in the plane at right angles to c. Along c they cost 5.95 meV per magnetic atom more, so K = −6.90 MJ/m³.", "No orbital moments are given, since they come from second variation, which fails for this crystal.", "The anisotropy field 2|K|/M would be 205.7 T, but no field, magnetic hardness or energy product is given as a value where μ₀M is under 0.2 T.", "The remaining notes are on the crystal's structure and ground state.", "The lowest calculated mixture of competing phases rests on the fitted energy of W, with which that metal's compounds are usually off by 0.1 eV for each of its atoms, and seldom by over 0.3. Alloys and other metal-rich compounds of W are left out in r²SCAN+U, and one of them might lower the mixture.", "The magnetic order is undecided, since the lowest states are too close to rank with confidence.", "The gap depends on the order: in r²SCAN+U and on the same k-points, another state, with opposed spins and no net moment, has a gap that is 0.13 eV wider."]}, "run_times": {"this_property": ["r²SCAN single point with force-theorem magnetic anisotropy, stopped by an error (14 atoms, 80 k-points, spin-polarised): 11 s on 16 vCPUs (Intel Xeon).", "r²SCAN single point, 2 runs (14 atoms, spin-polarised): 13 s (80 k-points) and 17 s (5×5×5 k-mesh) on 4 vCPUs (Intel Xeon).", "pymatgen, Ewald sums of magnetic dipoles: 1 s on 4 vCPUs (Intel Xeon).", "r²SCAN+SOC single point, 4 runs (14 atoms): from 22 s (5×5×5 k-mesh) to 88 s (350 k-points) on 16 vCPUs (Intel Xeon), summing to 3.2 min.", "Together these used 57 vCPU-minutes."]}}